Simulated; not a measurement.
{"formula": "KPaV2O8", "space_group": "P-3m1", "property": "effective masses", "method": {"name": "r²SCAN without spin–orbit coupling or phonons, as the bare bands' conductivity masses, averaged over each edge's carriers at 300 K", "program": "The DFT code and BoltzTraP2 26.3.1", "known_error": "We have no test on f bands, whose masses depend strongly on the functional."}, "notes": ["A carrier's mass is the harmonic mean over directions.", "The distance to the next band is the least at one k-point, among the states within 0.1 eV of the edge.", "In reality an actinide's 5f bands are much changed by spin–orbit coupling and by correlation, which are left out, so the figures for any edge that is made of them are only a rough guide.", "The remaining notes are on the crystal's structure and ground state.", "Few compounds of Pa have been made, so a missing competing phase is likelier than usual.", "Where empty 5f levels set the gap, that in r²SCAN can be far narrower than a hybrid functional's, and we haven't tested it against measurement."], "caution": "Some of these results are doubtful; see the notes after them.", "structure": {"cell": {"a": 5.806, "c": 7.43}, "sites": [["K", "1a", 0, 0, 0], ["Pa", "1b", 0, 0, 0.5], ["V", "2d", "1/3", "2/3", 0.2427], ["O", "2d", "1/3", "2/3", 0.0264], ["O", "6i", 0.1692, 0.8308, 0.321]], "relaxed_in": "r²SCAN", "starting_structure": "a calculated one from the Alexandria database"}, "values": {"electron_mass_mₑ": 2.1, "electron_masses_by_direction_mₑ": {"in the ab plane": 1.5, "along c": 13}, "electron_density_of_states_mass_mₑ": 4.1, "effective_density_of_conduction_states_at_300_K_per_cm3": 2.1e+20, "conduction_bottom_at": "A", "distance_to_the_next_conduction_band_eV": 0.0, "hole_mass_mₑ": 2.5, "hole_masses_by_direction_mₑ": {"in the ab plane": 2.1, "along c": 3.9}, "hole_density_of_states_mass_mₑ": 8.0, "effective_density_of_valence_states_at_300_K_per_cm3": 5.7e+20, "valence_top_at": "M", "distance_to_the_next_valence_band_eV": 0.0}, "ground_state": {"method": "r²SCAN", "program": "dft", "energy_above_hull_meV_per_atom": 0, "magnetic_order": "none"}, "notes_on_the_results": {"notes": ["Two bands meet at the conduction bottom, to within 5 meV.", "With spin–orbit coupling the valence top is at Γ, so the holes' masses may differ from these."]}, "run_times": {"this_property": ["r²SCAN single point with band energies, 2 runs (12 atoms, 48 k-points): 7 s (bands at 1 k-point) and 10 s (bands at 38 k-points) on 4 vCPUs (Intel Xeon).", "r²SCAN single point with band energies, 4 runs (12 atoms, 48 k-points): from 9 s to 13 s (both of those: bands at 320 k-points) on 16 vCPUs (Intel Xeon), summing to 43 s.", "BoltzTraP2, band interpolation and Boltzmann transport (12 atoms, 10 bands, 490 irreducible k-points): 7 s on 4 vCPUs (AMD EPYC).", "Together these used 13 vCPU-minutes."]}}